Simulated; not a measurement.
{"formula": "Mn3O4", "space_group": "I4_1/amd", "property": "the electronic and static permittivities, Born charges and optical vibrations at Γ", "method": {"name": "the dielectric response, starting from the crystal as relaxed in r²SCAN", "program": "our DFT code", "run_in": "PBEsol+U", "as_run": ["Perturbation theory here doesn't take r²SCAN with spin, so the crystal was relaxed again in PBEsol+U, with a U of 3.9 eV on Mn. Its cell is then 2.0% larger, and its gap on the k-mesh is 1.34 eV."], "in_general": "Perturbation theory gives the electronic permittivity and Born charges, without dispersion corrections. Where it can't take the ground state's functional, the crystal is relaxed in another. Harmonic vibrations give the ions' part. Against measurements, r²SCAN's electronic permittivity was typically 5% off (HSE06's 2%), at worst 31% high or 66% low, and the top frequency 3%. Across 120 crystals, r²SCAN's static permittivity was typically 4% off below 20, and 21% above. Our DFT code gives the electrons' response and force constants. A repeat uses VASP. Our own scripts take slopes where VASP gives only forces or Berry phases, impose symmetry and sum rules, find the modes, and apply Gonze and Lee's formulas.", "caveats": ["In our tests on other crystals, without a U, PBEsol's electronic permittivity was typically 10% above measurement, and more at narrow gaps."]}, "notes": ["Our DFT code calculated the response to a field and the vibrations at Γ by perturbation theory in PBEsol+U, for the relaxed crystal, in its magnetic order and averaged over that order's domains."], "structure": {"origin_choice": 2, "cell": {"a": 5.745, "c": 9.432}, "sites": [["Mn", "4a", 0, 0.75, 0.125], ["Mn", "8d", 0, 0, 0.5], ["O", "16h", 0, 0.0269, 0.2569]], "relaxed_in": "r²SCAN", "starting_structure": "a measured one from the Crystallography Open Database"}, "values": {"electronic_permittivity": 5.7, "static_permittivity": 11.7, "refractive_index": 2.387, "birefringence": 0.309, "lowest_optical_vibration_at_Γ_in_cm⁻¹": 121, "highest_vibration_at_Γ_without_the_longitudinal_shift_in_cm⁻¹": 625, "highest_vibration_at_Γ_with_the_longitudinal_shift_in_cm⁻¹": 672}, "notes_on_the_results": {"notes": ["Perturbation theory here doesn't take r²SCAN with spin, so the crystal was relaxed again in PBEsol+U, with a U of 3.9 eV on Mn. Its cell is then 2.0% larger, and its gap on the k-mesh is 1.34 eV. In our tests on other crystals, without a U, PBEsol's electronic permittivity was typically 10% above measurement, and more at narrow gaps.", "Electronic permittivity ε∞, with the ions held: 6.18 in the plane of a and b and 4.74 along c, with a mean of 5.70. Well below the gap and above the vibrations, the mean gives a refractive index of 2.387, and the birefringence is 0.309, with the lower index for a field along c.", "Born charges in e, as means over directions: Mn1 +2.34, Mn2 +2.89 (principal values +1.96, +2.20 and +4.51), O −2.03 (principal values −2.46, −2.02 and −1.61).", "Static permittivity, with the ions free and the cell held: 11.6 in the plane of a and b and 11.9 along c, with a mean of 11.7. Of the 5.99 that the ions add to the mean, 2.14 comes from the vibration at 489 cm⁻¹ (kinetic energy 66% O and 34% Mn), 1.97 from that at 281 cm⁻¹ (71% O and 29% Mn) and 0.51 from that at 237 cm⁻¹ (55% Mn and 45% O). The lowest vibration that adds 0.1 or more is at 121 cm⁻¹ (80% Mn and 20% O), and adds 0.11. The polar vibrations' mean frequency, weighted by what each adds and taken over inverse squares, is 297 cm⁻¹.", "Optical vibrations at Γ, without the longitudinal shift, run from 121 to 625 cm⁻¹, and number 39. The lowest one's kinetic energy is 80% Mn and 20% O, and the highest one's 100% O. With the field that a long polar wave brings, the highest frequency in any direction is 672 cm⁻¹, and that vibration's kinetic energy is 71% O and 29% Mn."]}, "run_times": {"this_calculation": ["Our DFT code, PBEsol+U single point, 4 runs (14 atoms, spin-polarised): from 7 s (32 k-points, light settings) to 19 s (4×4×4 k-mesh) on 4 vCPUs (AMD EPYC), summing to 51 s.", "Our DFT code, PBEsol+U single point (14 atoms, 245 k-points, spin-polarised): 15 s on 16 vCPUs (AMD EPYC).", "Our DFT code, PBEsol+U search for the lowest filling of the orbitals, 2 runs (14 atoms, 16 k-points, spin-polarised, light settings): 4 to 6 s each on 4 vCPUs (AMD EPYC).", "Our DFT code, PBEsol+U relaxation (14 atoms, 4×4×4 k-mesh, spin-polarised, 7 steps): 35 s on 16 vCPUs (AMD EPYC).", "Our DFT code, PBEsol+U single point with band energies, 3 runs (14 atoms, 245 k-points, spin-polarised): from 25 s (bands at 137 k-points) to 29 s (bands at 73 k-points) on 16 vCPUs (AMD EPYC), summing to 81 s.", "Our DFT code, PBEsol+U DFPT Γ-point phonons, permittivity and Born charges with their ground state (14 atoms, 144 k-points, 288-point k-mesh for the field's response in a reduced basis, spin-polarised): 22 min on 16 vCPUs (AMD EPYC).", "Together these used 6.4 vCPU-hours."]}}